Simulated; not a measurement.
{"formula": "SrNiN", "space_group": "Pnma", "property": "vacancy", "of": {"defect": "Ni vacancy", "charge": 0}, "method": {"name": "r²SCAN supercell, relaxed in a fixed cell", "program": "dft", "known_error": "In 25 pure metals the vacancy's energy was 0.3 eV from the measured one on average and up to 1.1 eV off; no alloy or metallic compound was checked, and of magnetic compounds only two oxides, whose O vacancies were 0.3 and 0.9 eV too high."}, "notes": ["An element's sites are numbered in the order in which the structure lists them.", "The remaining notes are on the crystal's structure and ground state.", "r²SCAN can give a metal moments that are too large, or that the real one lacks, and can choose the wrong order."], "caution": "The crystal's structure or ground state is in some doubt; see the notes after the results.", "structure": {"cell": {"a": 9.071, "b": 13.212, "c": 5.215}, "sites": [["Sr", "4c", 0.0082, 0.25, 0.0059], ["Sr", "8d", 0.1676, 0.5867, 0.5227], ["Ni", "4a", 0, 0, 0], ["Ni", "8d", 0.1602, 0.1606, 0.5356], ["N", "4c", 0.2401, 0.25, 0.3086], ["N", "8d", 0.0801, 0.0776, 0.7647]], "relaxed_in": "r²SCAN", "starting_structure": "a calculated one from the Materials Project"}, "values": {"formation_energy_with_its_atom_put_in_its_element_eV": null, "element_as": null, "change_of_net_moment_muB": null}, "ground_state": {"method": "r²SCAN", "program": "dft", "energy_above_hull_meV_per_atom": 0, "magnetic_order": "ferrimagnetic", "kind_of_order_is_decided_in_this_method": false}, "notes_on_the_results": {"notes": ["Its energy isn't settled. It changes the moments of atoms over 5.1 Å away by up to 0.6 μB, so the supercell has left the crystal's magnetic state. In a supercell of 72 atoms that repeats every 10.4 Å, the calculation gave 1.13 eV for the vacancy on Ni2, against ferromagnetic fcc Ni (space group Fm-3m). The cell's net moment changed by +0.09 μB. A lone vacancy's energy in this crystal may be very different, so nothing here counts as a value. A learned potential (PET-OMat) gave DFT its first guess.", "The remaining notes are on the crystal's structure and ground state.", "The magnetic order is undecided, since the lowest states are too close to rank with confidence.", "In its magnetic order, a distortion shifts atoms by up to 0.02 Å, which is averaged out in the structure that is given.", "The ground state's bands, in r²SCAN, touch or overlap only slightly, and that functional can close a real gap."]}, "run_times": {"this_property": ["The learned potential PET-OMat, relaxations of a supercell with a vacancy (71 atoms, 3 defect positions): 50 s on 16 vCPUs (Intel Xeon).", "r²SCAN relaxation in a fixed cell, 4 runs (18 k-points, spin-polarised): from 3.3 min (71 atoms, 6 steps) to 4.0 min (71 atoms, 5 steps) on 16 vCPUs (AMD EPYC), summing to 15 min.", "r²SCAN single point, 5 runs (spin-polarised): from 28 s (36 atoms, 36 k-points) to 3.8 min (36 atoms, 288 k-points) on 16 vCPUs (AMD EPYC), summing to 12 min.", "r²SCAN single point, 2 runs (71 atoms, 144 k-points, spin-polarised): 9.9 to 10 min each on 32 vCPUs (AMD EPYC).", "Together these used 18 vCPU-hours.", "Its runs, timed or not, include those on the perfect crystal, but not any shared ones behind its element's energy."]}}